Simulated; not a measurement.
{"property": "core-level binding energies and their shifts (XPS)", "surface": "α-cristobalite SiO₂(101) with 4.9 single silanols per nm²", "species": "N2H4 (hydrazine), adsorbed whole. No atom of it is within bonding distance of the surface. It donates 1 hydrogen bond and accepts 2 hydrogen bonds.", "structure_from": "r²SCAN+rVV10 in our DFT code relaxed it, after a search with a learned potential. It's the lowest structure found in which the adsorbate stays whole, and its reactions, which may lead lower, weren't searched for. In that functional it lies at -0.93 eV from the clean slab and the free adsorbate.", "series": ["Core levels after adsorption of the hydrazines on α-cristobalite SiO₂(101) with 4.9 single silanols per nm², changing the alkyl groups", "Core levels after adsorption of N2H4 on hydroxylated crystalline oxides, changing the oxide", "Core levels after adsorption of N2H4 on hydroxylated SiO₂, changing its form and face", "Core levels after adsorption of N2H4 on the metals, nitrides and oxides that meet in selective deposition, changing the surface", "Core levels after adsorption of N2H4 on α-cristobalite SiO₂(101), changing how the surface is ended"], "slab": "The slab was cut from the bulk crystal, with two sheets of tetrahedra. Its lowest layers are held at the bulk's places, and their cut bonds are capped with H. Its top was annealed with the learned potential PET-MAD-S 1.6, and r²SCAN+rVV10 then chose among several forms. Here its cell has 64 O, 32 Si, 20 H and 2 N in all, on 1.63 nm², which makes 0.61 of the added species per nm².", "definition": "A binding energy is the energy that takes one electron out of that atom's core shell, with the other electrons relaxed and the nuclei held, as in the main line of an X-ray photoelectron spectrum (XPS). It counts from the clean face's vacuum level, with the substrate's own lines held where they are on the clean face, as spectra are aligned in practice. A measured spectrum counts from the sample's Fermi level, and so lies several eV lower, so it's the distances between the lines here, the substrate's included, that compare with one. A shift is this line less the other, so that a positive one is a higher binding energy. Its initial-state part is the change in the depth of the shell's Kohn–Sham level without a hole, and its final-state part is the rest, which is negative where the hole is better screened. Satellites, multiplets and vibrations are left out.", "method": "Plane-wave PAW DFT in VASP 6.6.1, in r²SCAN, HSE06 and PBEsol, all on that one structure, with a cutoff of 450 eV, real-space projectors, Gaussian smearing of 0.05 eV, the Γ point, and the Coulomb kernel cut off across the vacuum. The PAW files are O, Si_GW, H and N_GW. Each energy is the difference of two self-consistent total energies, with and without the hole (ΔSCF). The hole is spherical and has no spin, and the rest of the core is frozen. The runs have no spin. The electron leaves the slab. Our own classical correction turns the thin slab, with a hole in every cell, into a thick solid with one hole. It treats the hole as a charge in a layered dielectric (after Komsa and Pasquarello, Phys. Rev. Lett. 110, 095505, 2013), whose permittivity is the slab's own answer to a field in r²SCAN. With a hole the bands' fillings are held, with few or no empty bands, so VASP's warnings of too few bands and of their order are expected. The energy is minimised until a step gains under 3 meV, or for at most 16 steps (twice, if those still gain over 30), in PBEsol from the ground state's orbitals, and then in each other functional from the last one's. That aims at the state which grows out of the ground state, though where the hole pulls an empty level down, electrons can drift into it. Charges are Bader's, from critic2, and count the hole's own. They're only a rough guide to a shift, since a hole makes its atom's basin swell, and the border between two atoms of one element moves easily. So a species' gain of Bader electrons overstates what the hole draws from the slab, most of all where its atom is bonded to the surface. A bond here is a distance within about 0.4 Å of the sum of two covalent radii.", "scale": "The calculation gives only differences, so each functional is made to match one measured line of each element, which no shift depends on: N 1s at 405.52 eV in NH3 gas (as given by Jana and Herbert, 2023); O 1s at 539.9 eV in H2O gas (as given by Ozaki et al., 2016); Si 2p3/2 at 107.1 eV in SiH4 gas (our estimate from the 107.3 eV that Ozaki et al., 2016 give for Si 2p, which we take for the doublet's centre).", "known_errors": "Our lab check was on OH, water and small molecules on oxides, half of them on TiO₂. r²SCAN missed 14 measured shifts between two lines of one element in one sample by 0.30 eV on average, or 11% of their mean size (HSE06 by 0.31 eV and PBEsol by 0.29 eV), and by 1.1 at most, and had the right sign in 14 of the 14 of 0.2 eV or more. It missed 4 distances between lines of unlike elements by 0.34 eV on average, or 0.16% (HSE06 by 0.26 eV and PBEsol by 0.53 eV), and by 0.5 at most. That met our own marks. It had no case like this one, with such a species on this sort of substrate, so these values' errors may be larger. On the molecules by which we chose the PAW files, r²SCAN's shifts differed on average from those of all-electron PySCF, whose whole core relaxes, by 0.04 eV for N (1%; 8 molecules; 0.02 eV in the final-state part alone), 0.03 eV for O (2%; 8 molecules; 0.05 eV in the final-state part alone) and 0.18 eV for Si (7%; 6 molecules; 0.11 eV in the final-state part alone). In tests on a few insulators and semiconductors, a line moved by 0.03 eV on average and 0.16 at most with the holes twice as far apart, at the same coverage (21 holes, in PBEsol); by 0.03 eV on average and 0.10 at most with a thicker slab (9 holes, in PBEsol); by 0.01 eV on average and 0.08 at most with a finer k-mesh (15 holes, in PBEsol); by 0.03 eV on average and 0.13 at most with a cutoff of 600 eV and exact projectors (9 holes, in r²SCAN). Between our thin slabs of one compound, the distance of the substrate's own lines from each other varies by up to about 0.4 eV (0.7 in SrTiO₃). No shift of a surface species from a free molecule was checked against measurements, and such a one also has the error of the face's vacuum level. The lines are for this coverage, and include the field of the species in the other cells. In three PBEsol tests outside metals, a quarter of the coverage moved a line by 0.14 to 0.37 eV, or 14 to 27% of the species' change to the vacuum level. A line also depends on its structure: bonds 0.02 Å shorter moved one molecule's Hf 4f by 0.22 eV.", "substrate": {"about": "Its own lines are of a hole on one atom near the clean slab's middle, which is only 4 Å under its outermost atoms, moved by their initial-state shifts to the mean of that element's atoms there.", "binding_energy_eV": {"Si 2p3/2": {"r²SCAN": 108.64, "HSE06": 108.69, "PBEsol": 108.4}, "O 1s": {"r²SCAN": 537.97, "HSE06": 537.95, "PBEsol": 537.94}}, "electronic_permittivity_in_the_slab's_middle_in_r²SCAN": 2.2, "change_of_the_vacuum_level_from_the_clean_face's_in_r²SCAN_eV": -0.66}, "lines": [{"line": "N 1s", "atom": "N1", "which_is": "N in N2H4 (which has no bond to the surface), bonded to 2 H and N", "atoms_like_it_with_itself": 2, "bond_lengths_ang": {"H": [1.01, 1.02], "N": [1.44]}, "hydrogen_bonds": ["accepted from O, 1.73 Å from the H"], "height_over_the_clean_face's_outermost_heavy_atom_ang": 1.6, "binding_energy_eV": {"r²SCAN": 406.74, "HSE06": 406.77, "PBEsol": 406.75}, "shifts": [{"from": "free N2H4's N bonded to 2 H and N", "eV": {"r²SCAN": 0.78, "HSE06": 0.77, "PBEsol": 0.75}, "initial-state_part_in_r²SCAN_eV": 1.79, "final-state_part_in_r²SCAN_eV": -1.01}], "in_r²SCAN": {"bader_charge_without_and_with_the_hole_e": [-0.79, -0.91], "species'_gain_of_bader_electrons_with_the_hole": 0.13, "correction_for_the_hole's_images_already_included_eV": 2.22}}], "agreement_of_the_functionals": {"shifts_whose_sign_they_agree_on": 1, "shifts_whose_sign_they_disagree_on": 0, "their_mean_span": "0.03 eV, or 4% of the shifts' mean size"}, "structure": {"about": "In Å, with z along the outward normal. The atoms with lines are numbered, and the rest of the species and the slab's nearest atoms follow.", "cell_ang": [[12.857, 0.0, 0.0], [-2.052, 12.692, 0.0], [0.0, 0.0, 21.0]], "atoms": ["N1 0.00 0.00 0.00", "N 0.34 1.35 -0.34", "H 1.00 1.75 0.32", "H 0.81 1.31 -1.24", "H -0.58 0.03 0.83", "H 0.84 -0.54 0.19", "H -1.04 2.18 -0.95", "H -0.95 -0.74 -1.24", "O 1.10 0.78 -3.31", "O 2.30 -0.83 -1.58", "H 2.28 -1.80 -1.62", "O -1.76 2.60 -1.50", "O -1.65 -1.14 -1.83", "Si 2.45 -0.08 -3.02", "O 3.68 0.96 -2.93", "Si -0.11 0.78 -4.41", "Si -1.36 3.19 -2.95", "O -0.07 4.17 -2.89", "O -1.07 2.02 -4.04"]}, "run_times": ["the ground state of a slab in VASP, in PBEsol and then r²SCAN and then HSE06, with its answer to a field (118 atoms): 852 s on 16 vCPUs (AMD EPYC).", "a core hole of a slab in VASP, in PBEsol and then r²SCAN and then HSE06 (118 atoms): 682 s on 16 vCPUs (AMD EPYC)."]}